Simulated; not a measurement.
{"formula": "Zn3SeS2", "space_group": "Cc", "property": "spontaneous polarisation and its reversal", "method": {"name": "r²SCAN, by the Berry phase along a path from a relaxed non-polar structure, at 0 K", "program": "The DFT code, with our own scripts for that structure, the path, the branch and the barrier", "known_error": "The error of these figures isn't known, since our tests against measurement counted no such run."}, "notes": ["Of six far references that were found, DFT was given only the two that a learned potential, PET-OMat, chose after relaxing each itself. No value here is the potential's.", "References were sought only in the crystal's primitive cell. An antipolar order that needs a larger cell wasn't tried, and could lie far lower, even below the crystal.", "The search can miss a real ferroelectric, as in our tests it did NaNO₂, which reverses by turning its groups.", "The remaining notes are on the crystal's structure and ground state.", "The gap in r²SCAN is typically 20 to 30% too narrow, by our tests."], "caution": "Some of these results are doubtful; see the notes after them.", "structure": {"cell": {"a": 6.712, "b": 11.63, "c": 6.71, "beta": 109.46}, "sites": [["Zn", "4a", 0, 0.0828, 0], ["Zn", "4a", 0.0152, 0.2437, 0.5009], ["Zn", "4a", 0.0183, 0.4102, 0.0132], ["Se", "4a", 0.386, 0.0848, 0.1288], ["S", "4a", 0.3857, 0.2524, 0.6301], ["S", "4a", 0.3865, 0.417, 0.1297]], "relaxed_in": "r²SCAN", "starting_structure": "a calculated one from the Alexandria database"}, "values": {"spontaneous_polarisation_μC_per_cm2": null, "switching_barrier_upper_bound_meV_per_atom": null, "polar_well_depth_upper_bound_meV_per_atom": null, "ideal_switching_field_upper_bound_MV_per_cm": null}, "ground_state": {"method": "r²SCAN", "program": "dft", "energy_above_hull_meV_per_atom": 6, "magnetic_order": "none"}, "notes_on_the_results": {"notes": ["This run failed a check, so its figures are only in these notes, as calculated, and aren't given as values. The route that was found is so long and so high that it says little of the crystal's own polarisation.", "The polarisation came out as 61.6 μC/cm², along [−0.33 0 −1]. The polarisation is the change from the reference, a non-polar structure halfway to the reversed crystal, on the one branch that the Berry phase follows over 10 points of a path from there to the crystal, which are interpolated and not relaxed. It is the charge that this route carries, and one that moves other atoms, or turns whole molecules, can give another size or the opposite sign.", "Relaxed with its symmetry held, the reference has space group C2/c, and came out 322 meV per atom above the crystal.", "With its own axes and origin, it has a = 7.062 Å, b = 12.376 Å, c = 6.721 Å and beta = 109.25°, with Zn at 4e (0, 0.0902, 0.25), Zn at 8f (0.1551, 0.3931, 0.1219), Se at 4e (0, 0.5545, 0.25), S at 4e (0, 0.2634, 0.25) and S at 4e (0, 0.915, 0.25).", "From the reference to the crystal, the crystal's sites move along the polarisation by Zn1 +0.82, Zn2 +1.63, Zn3 −0.07, Se +0.01, S1 0.00 and S2 0.00 Å, measured from the mean of the S atoms. The largest shift in any direction is 2.06 Å, of Zn.", "Barrier to reversal: at most 388 meV per atom, at 50% of the way from the crystal to the reference. The points between the two are interpolated and not relaxed, so the hump may be far smaller or absent on a better path, and another route could be easier. Without the hump, the barrier would be the reference's own height.", "Ideal switching field: at most 142 MV/cm, from the path's steepest slope of the energy against the polarisation, with the whole crystal turning over at once. Real crystals switch at far lower fields, by moving the walls between domains, if they don't break down first.", "The path has a gap at every point that was calculated, and the reference's is 1.78 eV.", "The search found only far references, which take a large shear, or a shift of over 1.2 Å for some atom or 0.56 Å as a root mean square. A real crystal may well not switch by so long a route.", "A path with a barrier of over 300 meV per atom doesn't show that a field could reverse the crystal."]}, "run_times": {"this_property": ["The learned potential PET-OMat, screening of polarisation-switching paths (12 atoms, 6 paths): 48 s on 4 vCPUs (AMD EPYC).", "r²SCAN relaxation, 2 runs (12 atoms, 36 k-points): 15 s (4 steps) and 34 s (15 steps) on 4 vCPUs (AMD EPYC).", "r²SCAN relaxation, 2 runs (12 atoms): 24 s (150 k-points, 6 steps) and 27 s (48 k-points, 19 steps) on 16 vCPUs (AMD EPYC).", "r²SCAN single point (12 atoms, 135 k-points): 16 s on 4 vCPUs (AMD EPYC).", "r²SCAN single point (12 atoms, 7×7×7 k-mesh): 20 s on 16 vCPUs (Intel Xeon).", "r²SCAN single point with band energies (12 atoms, 36 k-points, bands at 64 k-points): 8 s on 16 vCPUs (AMD EPYC).", "r²SCAN single point with band energies (12 atoms, 36 k-points, bands at 13 k-points): 11 s on 4 vCPUs (AMD EPYC).", "r²SCAN single point with Berry-phase polarisation, 10 runs (12 atoms, 5×5×5 k-mesh): 62 to 88 s each on 4 vCPUs (AMD EPYC), summing to 13 min.", "Together these used 81 vCPU-minutes."]}}